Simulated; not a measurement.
{"formula": "BaSi6ON8", "space_group": "Imm2", "property": "surface energy and band edges", "of": {"face": "(1 1 0)", "terminations": ["half a plane of Ba, with N at 0.64 Å beneath it as cut", "half a plane of Ba, with N at 0.64 Å beneath it as cut"]}, "method": {"name": "r²SCAN on a slab, with HSE06 for the band edges that are marked so", "program": "dft", "known_error": "In our tests on ten faces, ionisation energies were on average 0.4 eV off in HSE06 and 0.8 in r²SCAN, and up to 1.1 and 1.7 too low (MgO), and seven faces' affinities 0.3 and 0.4 eV off on average, and up to 0.9 and 1.2; the surface energy is untested."}, "notes": ["The band edges are the crystal's own, and leave out the face's states in the gap, which either side may hold.", "The cut leaves half of one plane on each side, and a face that ends in a whole plane can have very different values.", "The cut breaks 16.3 Ba–N (2.81 to 3.38 Å) and 6.5 Si–N (1.74 Å) bonds per nm², besides 6.5 Ba–N (3.54 Å) contacts, for the two new faces together.", "The slab's two sides end in the same planes, but their atoms may lie differently, so its energy and stress are their means, and any pair of numbers has one for each.", "The slab is bare and stoichiometric. A learned potential (PET-OMat) chose its cut and starting positions, from which r²SCAN relaxed it, with its middle held. A reconstruction may have been missed.", "The remaining notes are on the crystal's structure and ground state.", "The gap in r²SCAN is typically 20 to 30% too narrow, by our tests."], "caution": "Some of these results are doubtful; see the notes after them.", "structure": {"cell": {"a": 8.12, "b": 9.717, "c": 4.841}, "sites": [["Ba", "2a", 0, 0, 0], ["Si", "4d", 0, 0.339, 0.4615], ["Si", "8e", 0.1959, 0.3406, 0.9653], ["O", "2b", 0, 0.5, 0.379], ["N", "4c", 0.2282, 0, 0.4356], ["N", "4d", 0, 0.3121, 0.8111], ["N", "8e", 0.1747, 0.2776, 0.3037]], "relaxed_in": "r²SCAN", "starting_structure": "a calculated one from the Materials Project", "slab": {"atoms": 96, "thickness_A": 18.7, "surface_cell": {"a": 6.78, "b": 9.63, "gamma": 69.8}}}, "values": {"mean_surface_energy_J_per_m2": 1.79, "ionisation_energy_eV": [4.94, 4.93], "electron_affinity_eV": [0.15, 0.14], "ionisation_energy_hse06_eV": [5.52, 5.52], "electron_affinity_hse06_eV": [-0.1, -0.11], "filled_surface_states_above_valence_top_eV": 0.23, "empty_surface_states_below_conduction_bottom_eV": 0.89, "mean_tensile_surface_stress_averaged_over_directions_N_per_m": -0.3, "outer_atoms_move_out_from_slab_middle_A": [{"Ba": -0.45}, {"Ba": -0.45}]}, "ground_state": {"method": "r²SCAN", "program": "dft", "energy_above_hull_meV_per_atom": 0, "magnetic_order": "none"}, "notes_on_the_results": {"notes": ["The lowest of the face's empty states lies only 1.03 eV under the lower of the two vacuum levels. If it's on that side, it may reach well outside the face.", "Another cut of this face gives 1.89 J/m²."]}, "run_times": {"this_property": ["The learned potential PET-OMat, first guess at the structure, which DFT may not use (16 atoms): 14 s on 4 vCPUs (AMD EPYC).", "The learned potential PET-OMat, screening and relaxations of candidate slabs, 3 runs (at most 128 atoms): from 3.4 min (1 face) to 11 min (12 faces) on 16 vCPUs, summing to 18 min.", "r²SCAN single point, 18 runs: from 13 s (64 atoms, 4 k-points, cell with vacuum) to 5.8 min (160 atoms, 32 k-points, cell with vacuum) on 16 vCPUs (AMD EPYC), summing to 19 min.", "r²SCAN single point, 7 runs: from 8 s (16 atoms, 54 k-points) to 29 s (32 atoms, 40 k-points) on 4 vCPUs (AMD EPYC), summing to 2.5 min.", "r²SCAN relaxation in a fixed cell, 8 runs (cell with vacuum): from 19 s (48 atoms, 8 k-points, 6 steps) to 2.3 min (160 atoms, 6 k-points, 7 steps) on 16 vCPUs (AMD EPYC), summing to 6.6 min.", "r²SCAN single point with band energies, 4 runs (cell with vacuum): from 76 s (96 atoms, 9 k-points, bands at 17 k-points) to 5.5 min (160 atoms, 15 k-points, bands at 17 k-points) on 16 vCPUs (AMD EPYC), summing to 9.4 min.", "r²SCAN single point with band energies, 2 runs (16 atoms, bands at 1 k-point): 8 s (32 k-points) and 8 s (45 k-points) on 4 vCPUs (AMD EPYC).", "HSE06 single point with band energies (16 atoms, 32 k-points, bands at 3 k-points): 14 s on 16 vCPUs (AMD EPYC).", "HSE06 single point, 4 runs (cell with vacuum): from 50 s (64 atoms, 4 k-points) to 3.8 min (96 atoms, 6 k-points) on 16 vCPUs (AMD EPYC), summing to 6.5 min.", "Together these used 16 vCPU-hours.", "These runs were for 5 cuts of its faces together."]}}